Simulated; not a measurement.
{"formula": "Y4CuAt5", "space_group": "C2/m", "property": "relaxed structure and formation energy", "method": {"name": "r²SCAN+rVV10", "program": "our DFT code", "known_error": "On compounds with a large volume per atom in our tests, it missed measured formation enthalpies by 0.06 eV per atom and volumes by 1.7% on average."}, "notes": ["A learned potential took the relaxation's first steps, and DFT finished it. No distortion of lower symmetry was looked for, except any that an order of spins or orbitals brings, so the crystal may be unstable against one.", "The values with spin–orbit coupling rest on a further run, with no atom moved. All the others leave it out. In our tests on six compounds, our DFT code and VASP differed by 0.01 eV per atom on average in the coupling's effect on the formation energy.", "The hull is built from a list of measured and predicted phases of these elements, in the same method. Most of those were relaxed by a learned potential and then loosely by DFT, which in a few left the potential's cell as it was.", "The states at the Fermi level are averaged over about 0.1 eV.", "A label such as Y1 counts that element's sites, in the structure's order.", "Our list of phases has no other structure of this formula, so none was compared.", "Nearly all the compounds of At from which the hull is built are copies of like elements' compounds, so a missing competing phase is likelier than usual.", "Spin–orbit coupling, left out unless a result names it, is strong in At. In our r²SCAN tests it raised four astatides' formation energies by 0.2 eV per At atom, lowered KAtF₄'s by as much, and narrowed the astatides' gaps by up to 0.9 eV.", "Astatine has no stable isotope, so this crystal is radioactive."], "structure": {"cell": {"a": 19.377, "b": 4.156, "c": 8.947, "beta": 103.01}, "sites": [["Y", "4i", 0.141, 0, 0.0721], ["Y", "4i", 0.4994, 0, 0.7959], ["Cu", "2a", 0, 0, 0], ["At", "2c", 0, 0, 0.5], ["At", "4i", 0.3244, 0, 0.1797], ["At", "4i", 0.3299, 0, 0.6487]], "relaxed_in": "r²SCAN+rVV10", "before_relaxation": {"source": "a guess, made by putting other elements into another crystal's structure, with its cell estimated from like compounds, by learned potentials and a fit to DFT's volumes", "space_group": "C2/m", "cell": {"a": 19.663, "b": 4.246, "c": 9.006, "beta": 102.82}, "sites": [["Y", "4i", 0.1417, 0, 0.0627], ["Y", "4i", 0.4975, 0, 0.7994], ["Cu", "2a", 0, 0, 0], ["At", "2c", 0, 0, 0.5], ["At", "4i", 0.3293, 0, 0.1864], ["At", "4i", 0.3291, 0, 0.6622]]}}, "values": {"formation_energy_eV_per_atom": -0.974, "energy_above_hull_meV_per_atom": 0, "band_gap_eV": 0.0, "states_at_fermi_level_per_eV_per_atom": 0.32, "unenhanced_sommerfeld_coefficient_mJ_per_K2_per_mol_of_atoms": 0.76, "density_g_per_cm3": 6.95, "volume_Å3_per_atom": 35.1, "magnetic_order": "none", "formation_energy_with_spin_orbit_eV_per_atom": -0.865, "band_gap_with_spin_orbit_eV": 0.0, "states_at_fermi_level_with_spin_orbit_per_eV_per_atom": 0.33, "dimensions_of_bonding": 3, "is_polar": false, "nearest_neighbours_Å": {"Y–Cu": 2.66, "Y–At": 3.2}, "neighbours": {"Y1": "1 Cu at 2.66 Å and 5 At (2 at 3.20, 2 at 3.24 and 1 at 3.47 Å)", "Y2": "2 Cu at 2.76 Å (97° apart), 4 At (1 at 3.25 and 3 at 3.37 Å) and 1 Y at 3.65 Å", "Cu": "6 Y (2 at 2.66 and 4 at 2.76 Å) [octahedron, angles 83 to 97°]", "At1": "4 Y at 3.37 Å", "At2": "4 Y (2 at 3.24, 1 at 3.37 and 1 at 3.47 Å)", "At3": "3 Y (2 at 3.20 and 1 at 3.25 Å)"}, "lowest_mixture_of_other_formulas": [{"formula": "Y7CuAt12", "space_group": "R-3", "share_of_atoms": 0.833, "formation_energy_eV_per_atom": -1.124, "structure_is_by_analogy": true}, {"formula": "YCu", "space_group": "Pnma", "share_of_atoms": 0.117, "formation_energy_eV_per_atom": -0.232, "structure_is_from": "the Materials Project"}, {"formula": "Y", "share_of_atoms": 0.05}], "energy_above_that_mixture_meV_per_atom": -10}, "notes_on_the_results": {"notes": ["The formation energy is relative to hcp Y (ferromagnetic in r²SCAN+rVV10, unlike the real metal; the moments lower that metal by about 40 meV per Y atom), fcc Cu and solid At₂ (a calculated form, as the solid has never been made).", "The relaxed crystal is itself among the listed phases, one built by analogy with a form of Y₄CuI₅.", "No lower state came from starting with parallel or opposed spins."]}, "run_times": {"relaxation_and_ground_state": ["The learned potential PET-MAD, first guess at the structure, which DFT may not use (10 atoms): 18 s on 4 vCPUs (AMD EPYC).", "Our DFT code, r²SCAN+rVV10 single point (10 atoms, 36 k-points, spin-polarised): 2.6 min on 4 vCPUs (Intel Xeon).", "Our DFT code, r²SCAN+rVV10 single point, 10 runs (light settings): from 16 s (10 atoms, 108 k-points) to 3.1 min (20 atoms, 60 k-points, spin-polarised) on 16 vCPUs (Intel Xeon), summing to 16 min.", "Our DFT code, r²SCAN+rVV10 relaxation, 2 runs (10 atoms): 88 s (288 k-points, 2 steps) and 8.3 min (120 k-points, 26 steps) on 16 vCPUs (Intel Xeon).", "Our DFT code, r²SCAN+rVV10 single point with band energies (10 atoms, 144 k-points, bands at 204 k-points): 62 s on 16 vCPUs (Intel Xeon).", "Our DFT code, r²SCAN+rVV10 single point with density of states (10 atoms, 64 k-points, 512-point k-mesh for the density of states): 38 s on 16 vCPUs (Intel Xeon).", "Our DFT code, r²SCAN+rVV10+SOC single point with density of states (10 atoms, 64 k-points, 512-point k-mesh for the density of states): 12 min on 16 vCPUs (Intel Xeon).", "Together these used 11 vCPU-hours."]}}